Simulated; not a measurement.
{"series": "Reductive elimination of H–NMe2 from MH(NMe2)3, in the gas", "what_changes": "the central atom, M", "about": "These values are gathered from the members' own records, and the series may have further members that aren't given here. A pair of members is compared in the methods that have both. The methods disagree on it if two put it in opposite orders, each by more than any stated margin, and it's otherwise too close to tell if one is within that margin. Signs are counted likewise. A percentage is null where the mean size is within the margin. Agreement between methods doesn't show that they're right.", "quantities": [{"quantity": "the reaction's enthalpy at 298 K, in kJ/mol", "methods_and_checks": ["Single points, in Gaussian bases, on PBE0-D3(BJ) structures, with shared vibrational and spin–orbit terms. CCSD(T) is in a triple-zeta basis, with MP2's correction to quadruple zeta. A member may never have been made. The check that follows covers only the members that are marked as within it. On 16 measured enthalpies of reductive elimination (of H2, CH4, SiH4 or a halogen, mostly from groups 13 and 14), ωB97M-V is off by a mean of 11 kJ/mol (3.7%), and passes the marks that were set beforehand."], "members": [{"member": "TiH(NMe2)3", "note": "ωB97M-V's reaction energy is 40 kJ/mol below CCSD(T)'s 267 (both electronic), so the main value is unsure. Its own record has more doubts.", "ωB97M-V": 235.9, "PBE0-D3(BJ)": 230.1, "r²SCAN-D4": 255.2, "ωB97M(2)": 257.2, "CCSD(T)": 275.6}, {"member": "MoH(NMe2)3", "note": "The methods disagree on the spin of MoH(NMe2)3: the singlet is lower in ωB97M(2). Every value is for the triplet.", "ωB97M-V": 178.0, "PBE0-D3(BJ)": 170.3, "r²SCAN-D4": 182.0, "ωB97M(2)": 175.2, "CCSD(T)": 174.8}, {"member": "SiH(NMe2)3", "ωB97M-V": 195.1, "PBE0-D3(BJ)": 198.4, "r²SCAN-D4": 202.4, "ωB97M(2)": 194.7, "CCSD(T)": 196.5}], "agreement": {"margin": 4.0, "all methods": {"on_each_member's_sign": {"agree": 3, "disagree": 0}, "on_each_pair's_order": {"agree": 3, "disagree": 0}}, "PBE0-D3(BJ) against ωB97M-V": {"on_each_member's_sign": {"agree": 3, "disagree": 0}, "on_each_pair's_order": {"agree": 3, "disagree": 0}, "mean_difference": -3.4, "mean_absolute_difference_as_percent_of_the_mean_size": 2.8, "mean_absolute_difference_in_changes_between_members_as_percent_of_their_mean_size": 19.0}, "r²SCAN-D4 against ωB97M-V": {"on_each_member's_sign": {"agree": 3, "disagree": 0}, "on_each_pair's_order": {"agree": 3, "disagree": 0}, "mean_difference": 10.2, "mean_absolute_difference_as_percent_of_the_mean_size": 5.0, "mean_absolute_difference_in_changes_between_members_as_percent_of_their_mean_size": 26.4}, "ωB97M(2) against ωB97M-V": {"on_each_member's_sign": {"agree": 3, "disagree": 0}, "on_each_pair's_order": {"agree": 3, "disagree": 0}, "mean_difference": 6.03, "mean_absolute_difference_as_percent_of_the_mean_size": 4.0, "mean_absolute_difference_in_changes_between_members_as_percent_of_their_mean_size": 41.6}, "CCSD(T) against ωB97M-V": {"on_each_member's_sign": {"agree": 3, "disagree": 0}, "on_each_pair's_order": {"agree": 3, "disagree": 0}, "mean_difference": 12.6, "mean_absolute_difference_as_percent_of_the_mean_size": 7.3, "mean_absolute_difference_in_changes_between_members_as_percent_of_their_mean_size": 74.1}}}, {"quantity": "the saddle point's enthalpy over the separate reactants at 298 K, in kJ/mol", "methods_and_checks": ["Single points, in Gaussian bases, on PBE0-D3(BJ) structures, with shared vibrational and spin–orbit terms. CCSD(T) is in a triple-zeta basis, with MP2's correction to quadruple zeta. A member may never have been made. The check that follows covers only the members that are marked as within it. A check on 9 measured activation energies (of β-hydride elimination from alkyls of B, Al and Ga, and of the decay of SiH4, Si2H6 and GeH4) missed its marks, as only 5 gave a saddle in PBE0. With ωB97M-V added for such saddles, 9 of the same cases give one, and ωB97M-V is off by a mean of 10 kJ/mol (6.3%), and most on Si2H6, whose saddle lies under its products. Its changes between like molecules are 83% off, and too few are clear for a verdict."], "members": [{"member": "TiH(NMe2)3", "note": "The saddle is a singlet, and leads to products of that spin or to their complex. Reaching the triplet product needs a change of spin, and a saddle in that spin may lie lower. In enthalpy the saddle lies below the separate products, so parting those takes more than this barrier. ωB97M-V's reaction energy is 40 kJ/mol below CCSD(T)'s 267 (both electronic), so the main value is unsure. The DFT code warned of the saddle in ωB97M-V (changed spin), so that method's value is less sure. The DFT code warned of the saddle in ωB97M(2) (changed spin), so that method's value is less sure. The DFT code warned of the saddle in r²SCAN-D4 (changed spin, unstable start), so that method's value is less sure.", "ωB97M-V": 199.5, "PBE0-D3(BJ)": 203.3, "r²SCAN-D4": 215.1, "ωB97M(2)": 209.0, "CCSD(T)": 205.9}, {"member": "MoH(NMe2)3", "note": "The saddle is a triplet, and leads to products of that spin or to their complex. Reaching the quintet product needs a change of spin, and a saddle in that spin may lie lower. In enthalpy the saddle lies below the separate products, so parting those takes more than this barrier. The methods disagree on the spin of MoH(NMe2)3: the singlet is lower in ωB97M(2). Every value is for the triplet.", "ωB97M-V": 170.7, "PBE0-D3(BJ)": 165.2, "r²SCAN-D4": 167.8, "ωB97M(2)": 165.5, "CCSD(T)": 161.4}, {"member": "SiH(NMe2)3", "ωB97M-V": 298.9, "PBE0-D3(BJ)": 283.0, "r²SCAN-D4": 276.1, "ωB97M(2)": 299.7, "CCSD(T)": 296.1}], "agreement": {"margin": 4.0, "all methods": {"on_each_member's_sign": {"agree": 3, "disagree": 0}, "on_each_pair's_order": {"agree": 3, "disagree": 0}}, "PBE0-D3(BJ) against ωB97M-V": {"on_each_member's_sign": {"agree": 3, "disagree": 0}, "on_each_pair's_order": {"agree": 3, "disagree": 0}, "mean_difference": -5.87, "mean_absolute_difference_as_percent_of_the_mean_size": 3.8, "mean_absolute_difference_in_changes_between_members_as_percent_of_their_mean_size": 15.4}, "r²SCAN-D4 against ωB97M-V": {"on_each_member's_sign": {"agree": 3, "disagree": 0}, "on_each_pair's_order": {"agree": 3, "disagree": 0}, "mean_difference": -3.37, "mean_absolute_difference_as_percent_of_the_mean_size": 6.2, "mean_absolute_difference_in_changes_between_members_as_percent_of_their_mean_size": 30.0}, "ωB97M(2) against ωB97M-V": {"on_each_member's_sign": {"agree": 3, "disagree": 0}, "on_each_pair's_order": {"agree": 3, "disagree": 0}, "mean_difference": 1.7, "mean_absolute_difference_as_percent_of_the_mean_size": 2.3, "mean_absolute_difference_in_changes_between_members_as_percent_of_their_mean_size": 11.5}, "CCSD(T) against ωB97M-V": {"on_each_member's_sign": {"agree": 3, "disagree": 0}, "on_each_pair's_order": {"agree": 3, "disagree": 0}, "mean_difference": -1.9, "mean_absolute_difference_as_percent_of_the_mean_size": 2.8, "mean_absolute_difference_in_changes_between_members_as_percent_of_their_mean_size": 12.2}}}]}